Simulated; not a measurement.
{"material": "amorphous Al₀.₇Sc₀.₃O₁.₅ on 4H-SiC", "family": "amorphous insulators on GaN and silicon carbide", "design": {"channel": "4H-SiC", "host": "Al", "guest": "Sc", "share": 0.3, "nitrogen": 0}, "what": "one periodic stack of amorphous Al₀.₇Sc₀.₃O₁.₅ and 4H-SiC(0001), with two interfaces", "formula": "Al31Sc13C120H24O78Si120", "method": "Quenched from the melt with the learned potential PET-MAD, and partly relaxed in r²SCAN with the channel's inner planes held. The barriers use this stack's line-up, HSE06 edges for the channel, and dielectric-dependent PBE0 edges for the vibrating glass. The channel is two mirrored halves, whose backs are capped with hydrogen and face each other across a gap.", "check_against_measurements": {"summary": "Barriers for holes were compared with 18 photoemission values from three groups, mostly of simple oxides on GaN. A change of insulator within one group's values was 0.63 eV off, against 1.03 eV for predicting no change, but among the metal oxides alone it was hardly better than predicting no change. Barriers for electrons failed the same check (1.6 eV off, no better than no change), and oxynitrides, the interface's own dipole and the other properties are unchecked.", "properties": {"barrier for holes": {"bar": "missed, with an error in a change of 0.63 eV, where 0.5 was allowed and predicting no change gives 1.03", "least_change_taken_as_resolved": "0.65 eV"}}, "failed": {"barrier for electrons": "an error in a change of 1.63 eV, against a bar of 0.50 and 1.60 for predicting no change"}}, "known_limit": "Against 12 measured cases on GaN and SiC, ten of this method's conduction edges were within about 0.8 eV, as often high as low. MgO's was about 3 eV too low, and that of an oxide of Al and Ti 1.5 eV too high. So a change in the barrier for electrons between insulators was no better than predicting none.", "caveats": ["By our own rule, a cell is partly crystallised if its cations' strongest Bragg peak is over half a perfect crystal's. Glassy ones have 0.15 to 0.4 of it, and some lie between.", "The hybrid's gaps of these glasses can miss those of real films by about 2 eV either way. Silica's is 9.9 eV against a measured 8.9 (Afanas'ev and Stesmans, 2000), and MgO's barriers on GaN are 2.3 eV for holes and 0.1 for electrons, against a measured 1.2 and 2.8 (Supardan and colleagues, 2019)."], "against_photoemission": "This very pair wasn't compared. In the check's Al₂O₃ on 4H-SiC, the insulator's conduction edge over the channel's valence edge is 0.82 eV below one group's measured value, and the barrier for holes is 0.71 eV above one group's measured value. This design may miss by another amount.", "quench_ps": 13.8, "partly_crystallised": false, "strongest_bragg_peak_of_the_cations": 0.247, "barriers_ev": {"electrons": 1.47, "holes": 2.17}, "r2scan_gap_at_one_k_point_ev": 2.625, "largest_force_left_ev_angstrom": 0.047, "structure_from_learned_potential": {"lattice_angstrom": [[9.228, 5.328, 0.0], [-9.228, 5.328, 0.0], [0.0, 0.0, 44.392]], "sites_fractional": [["Si", 0.0005, 0.5065, 0.6169], ["Si", 0.1682, 0.8355, 0.6154], ["Si", 0.0026, 0.0068, 0.6173], ["Si", 0.1732, 0.3414, 0.6179], ["Si", 0.339, 0.6719, 0.6162], ["Si", 0.3377, 0.1697, 0.6161], ["Si", 0.5017, 0.5044, 0.6172], ["Si", 0.6736, 0.8399, 0.6172], ["Si", 0.5003, 0.0036, 0.6169], ["Si", 0.6702, 0.3401, 0.617], ["Si", 0.8326, 0.6688, 0.6175], ["Si", 0.8339, 0.1694, 0.62], ["C", 0.1698, 0.6691, 0.6026], ["C", 0.3349, 0.0028, 0.602], ["C", 0.1706, 0.1717, 0.6036], ["C", 0.3369, 0.505, 0.6025], ["C", 0.5057, 0.839, 0.6033], ["C", 0.5022, 0.3375, 0.603], ["C", 0.6683, 0.6709, 0.6034], ["C", 0.8364, 0.0061, 0.6032], ["C", 0.6689, 0.1708, 0.6043], ["C", 0.835, 0.5049, 0.6023], ["C", 0.9999, 0.8366, 0.6038], ["C", 0.0013, 0.3367, 0.6051], ["Si", 0.1669, 0.6666, 0.5603], ["Si", 0.3338, 0.0005, 0.56], ["Si", 0.1672, 0.1675, 0.5607], ["Si", 0.3338, 0.5006, 0.5603], ["Si", 0.5013, 0.8344, 0.5606], ["Si", 0.5002, 0.334, 0.5605], ["Si", 0.6669, 0.6674, 0.5606], ["Si", 0.8336, 0.0013, 0.5607], ["Si", 0.6674, 0.1674, 0.5612], ["Si", 0.8334, 0.5008, 0.5603], ["Si", 0.9995, 0.8338, 0.5608], ["Si", 0.9998, 0.3334, 0.5614], ["C", 0.1667, 0.5, 0.5465], ["C", 0.3333, 0.8333, 0.5465], ["C", 0.1667, 1.0, 0.5465], ["C", 0.3333, 0.3333, 0.5465], ["C", 0.5, 0.6667, 0.5465], ["C", 0.5, 0.1667, 0.5465], ["C", 0.6667, 0.5, 0.5465], ["C", 0.8333, 0.8333, 0.5465], ["C", 0.6667, 1.0, 0.5465], ["C", 0.8333, 0.3333, 0.5465], ["C", 0.0, 0.6667, 0.5465], ["C", 0.0, 0.1667, 0.5465], ["Si", 0.1667, 0.5, 0.5039], ["Si", 0.3333, 0.8333, 0.5039], ["Si", 0.1667, 1.0, 0.5039], ["Si", 0.3333, 0.3333, 0.5039], ["Si", 0.5, 0.6667, 0.5039], ["Si", 0.5, 0.1667, 0.5039], ["Si", 0.6667, 0.5, 0.5039], ["Si", 0.8333, 0.8333, 0.5039], ["Si", 0.6667, 1.0, 0.5039], ["Si", 0.8333, 0.3333, 0.5039], ["Si", 0.0, 0.6667, 0.5039], ["Si", 0.0, 0.1667, 0.5039], ["C", 0.1667, 0.6667, 0.4897], ["C", 0.3333, 0.0, 0.4897], ["C", 0.1667, 0.1667, 0.4897], ["C", 0.3333, 0.5, 0.4897], ["C", 0.5, 0.8333, 0.4897], ["C", 0.5, 0.3333, 0.4897], ["C", 0.6667, 0.6667, 0.4897], ["C", 0.8333, 0.0, 0.4897], ["C", 0.6667, 0.1667, 0.4897], ["C", 0.8333, 0.5, 0.4897], ["C", 0.0, 0.8333, 0.4897], ["C", 0.0, 0.3333, 0.4897], ["Si", 0.1667, 0.6667, 0.4472], ["Si", 0.3333, 0.0, 0.4472], ["Si", 0.1667, 0.1667, 0.4472], ["Si", 0.3333, 0.5, 0.4472], ["Si", 0.5, 0.8333, 0.4472], ["Si", 0.5, 0.3333, 0.4472], ["Si", 0.6667, 0.6667, 0.4472], ["Si", 0.8333, 0.0, 0.4472], ["Si", 0.6667, 0.1667, 0.4472], ["Si", 0.8333, 0.5, 0.4472], ["Si", 0.0, 0.8333, 0.4472], ["Si", 0.0, 0.3333, 0.4472], ["C", 1.0, 0.5, 0.4331], ["C", 0.1667, 0.8333, 0.4331], ["C", 0.0, 0.0, 0.4331], ["C", 0.1667, 0.3333, 0.4331], ["C", 0.3333, 0.6667, 0.4331], ["C", 0.3333, 0.1667, 0.4331], ["C", 0.5, 0.5, 0.4331], ["C", 0.6667, 0.8333, 0.4331], ["C", 0.5, 1.0, 0.4331], ["C", 0.6667, 0.3333, 0.4331], ["C", 0.8333, 0.6667, 0.4331], ["C", 0.8333, 0.1667, 0.4331], ["Si", 1.0, 0.5, 0.3904], ["Si", 0.1667, 0.8333, 0.3904], ["Si", 0.0, 0.0, 0.3904], ["Si", 0.1667, 0.3333, 0.3904], ["Si", 0.3333, 0.6667, 0.3904], ["Si", 0.3333, 0.1667, 0.3904], ["Si", 0.5, 0.5, 0.3904], ["Si", 0.6667, 0.8333, 0.3904], ["Si", 0.5, 1.0, 0.3904], ["Si", 0.6667, 0.3333, 0.3904], ["Si", 0.8333, 0.6667, 0.3904], ["Si", 0.8333, 0.1667, 0.3904], ["C", 0.1667, 0.6667, 0.3762], ["C", 0.3333, 0.0, 0.3762], ["C", 0.1667, 0.1667, 0.3762], ["C", 0.3333, 0.5, 0.3762], ["C", 0.5, 0.8333, 0.3762], ["C", 0.5, 0.3333, 0.3762], ["C", 0.6667, 0.6667, 0.3762], ["C", 0.8333, 0.0, 0.3762], ["C", 0.6667, 0.1667, 0.3762], ["C", 0.8333, 0.5, 0.3762], ["C", 0.0, 0.8333, 0.3762], ["C", 0.0, 0.3333, 0.3762], ["H", 0.1667, 0.6667, 0.3521], ["H", 0.3333, 0.0, 0.3521], ["H", 0.1667, 0.1667, 0.3521], ["H", 0.3333, 0.5, 0.3521], ["H", 0.5, 0.8333, 0.3521], ["H", 0.5, 0.3333, 0.3521], ["H", 0.6667, 0.6667, 0.3521], ["H", 0.8333, 0.0, 0.3521], ["H", 0.6667, 0.1667, 0.3521], ["H", 0.8333, 0.5, 0.3521], ["H", 0.0, 0.8333, 0.3521], ["H", 0.0, 0.3333, 0.3521], ["Si", 0.001, 0.5033, 0.0007], ["Si", 0.1682, 0.8311, 0.0016], ["Si", 0.0006, 0.0002, 0.0002], ["Si", 0.1652, 0.3363, 0.0008], ["Si", 0.3354, 0.6669, 0.0005], ["Si", 0.3319, 0.1644, 0.0003], ["Si", 0.4942, 0.494, 0.0002], ["Si", 0.6682, 0.8337, 0.9985], ["Si", 0.5009, 0.0012, 0.9983], ["Si", 0.6637, 0.3343, 0.9973], ["Si", 0.8316, 0.6655, 0.9984], ["Si", 0.8352, 0.1676, 0.0002], ["C", 0.1687, 0.6664, 0.0148], ["C", 0.3342, 0.9999, 0.0144], ["C", 0.1667, 0.1681, 0.014], ["C", 0.3331, 0.5004, 0.0149], ["C", 0.5022, 0.8349, 0.0131], ["C", 0.4983, 0.3305, 0.0139], ["C", 0.6644, 0.6646, 0.0126], ["C", 0.8333, 0.9993, 0.0138], ["C", 0.6672, 0.1688, 0.0126], ["C", 0.8317, 0.4998, 0.013], ["C", 0.999, 0.8317, 0.0139], ["C", 0.9987, 0.3352, 0.0146], ["Si", 0.1671, 0.6666, 0.0572], ["Si", 0.3339, 0.0004, 0.0568], ["Si", 0.1669, 0.167, 0.0567], ["Si", 0.3336, 0.5003, 0.0571], ["Si", 0.5007, 0.834, 0.0562], ["Si", 0.4998, 0.3326, 0.0566], ["Si", 0.6664, 0.6664, 0.0561], ["Si", 0.8331, 0.9996, 0.0566], ["Si", 0.6666, 0.1674, 0.0559], ["Si", 0.8326, 0.4996, 0.0562], ["Si", 0.9993, 0.8327, 0.0566], ["Si", 0.9997, 0.3337, 0.057], ["C", 0.1667, 0.5, 0.0708], ["C", 0.3333, 0.8333, 0.0708], ["C", 0.1667, 1.0, 0.0708], ["C", 0.3333, 0.3333, 0.0708], ["C", 0.5, 0.6667, 0.0708], ["C", 0.5, 0.1667, 0.0708], ["C", 0.6667, 0.5, 0.0708], ["C", 0.8333, 0.8333, 0.0708], ["C", 0.6667, 1.0, 0.0708], ["C", 0.8333, 0.3333, 0.0708], ["C", 0.0, 0.6667, 0.0708], ["C", 0.0, 0.1667, 0.0708], ["Si", 0.1667, 0.5, 0.1134], ["Si", 0.3333, 0.8333, 0.1134], ["Si", 0.1667, 1.0, 0.1134], ["Si", 0.3333, 0.3333, 0.1134], ["Si", 0.5, 0.6667, 0.1134], ["Si", 0.5, 0.1667, 0.1134], ["Si", 0.6667, 0.5, 0.1134], ["Si", 0.8333, 0.8333, 0.1134], ["Si", 0.6667, 1.0, 0.1134], ["Si", 0.8333, 0.3333, 0.1134], ["Si", 0.0, 0.6667, 0.1134], ["Si", 0.0, 0.1667, 0.1134], ["C", 0.1667, 0.6667, 0.1276], ["C", 0.3333, 0.0, 0.1276], ["C", 0.1667, 0.1667, 0.1276], ["C", 0.3333, 0.5, 0.1276], ["C", 0.5, 0.8333, 0.1276], ["C", 0.5, 0.3333, 0.1276], ["C", 0.6667, 0.6667, 0.1276], ["C", 0.8333, 0.0, 0.1276], ["C", 0.6667, 0.1667, 0.1276], ["C", 0.8333, 0.5, 0.1276], ["C", 0.0, 0.8333, 0.1276], ["C", 0.0, 0.3333, 0.1276], ["Si", 0.1667, 0.6667, 0.1702], ["Si", 0.3333, 0.0, 0.1702], ["Si", 0.1667, 0.1667, 0.1702], ["Si", 0.3333, 0.5, 0.1702], ["Si", 0.5, 0.8333, 0.1702], ["Si", 0.5, 0.3333, 0.1702], ["Si", 0.6667, 0.6667, 0.1702], ["Si", 0.8333, 0.0, 0.1702], ["Si", 0.6667, 0.1667, 0.1702], ["Si", 0.8333, 0.5, 0.1702], ["Si", 0.0, 0.8333, 0.1702], ["Si", 0.0, 0.3333, 0.1702], ["C", 1.0, 0.5, 0.1842], ["C", 0.1667, 0.8333, 0.1842], ["C", 0.0, 0.0, 0.1842], ["C", 0.1667, 0.3333, 0.1842], ["C", 0.3333, 0.6667, 0.1842], ["C", 0.3333, 0.1667, 0.1842], ["C", 0.5, 0.5, 0.1842], ["C", 0.6667, 0.8333, 0.1842], ["C", 0.5, 1.0, 0.1842], ["C", 0.6667, 0.3333, 0.1842], ["C", 0.8333, 0.6667, 0.1842], ["C", 0.8333, 0.1667, 0.1842], ["Si", 1.0, 0.5, 0.2269], ["Si", 0.1667, 0.8333, 0.2269], ["Si", 0.0, 0.0, 0.2269], ["Si", 0.1667, 0.3333, 0.2269], ["Si", 0.3333, 0.6667, 0.2269], ["Si", 0.3333, 0.1667, 0.2269], ["Si", 0.5, 0.5, 0.2269], ["Si", 0.6667, 0.8333, 0.2269], ["Si", 0.5, 1.0, 0.2269], ["Si", 0.6667, 0.3333, 0.2269], ["Si", 0.8333, 0.6667, 0.2269], ["Si", 0.8333, 0.1667, 0.2269], ["C", 0.1667, 0.6667, 0.2411], ["C", 0.3333, 0.0, 0.2411], ["C", 0.1667, 0.1667, 0.2411], ["C", 0.3333, 0.5, 0.2411], ["C", 0.5, 0.8333, 0.2411], ["C", 0.5, 0.3333, 0.2411], ["C", 0.6667, 0.6667, 0.2411], ["C", 0.8333, 0.0, 0.2411], ["C", 0.6667, 0.1667, 0.2411], ["C", 0.8333, 0.5, 0.2411], ["C", 0.0, 0.8333, 0.2411], ["C", 0.0, 0.3333, 0.2411], ["H", 0.1667, 0.6667, 0.2652], ["H", 0.3333, 0.0, 0.2652], ["H", 0.1667, 0.1667, 0.2652], ["H", 0.3333, 0.5, 0.2652], ["H", 0.5, 0.8333, 0.2652], ["H", 0.5, 0.3333, 0.2652], ["H", 0.6667, 0.6667, 0.2652], ["H", 0.8333, 0.0, 0.2652], ["H", 0.6667, 0.1667, 0.2652], ["H", 0.8333, 0.5, 0.2652], ["H", 0.0, 0.8333, 0.2652], ["H", 0.0, 0.3333, 0.2652], ["O", 0.178, 0.8378, 0.652], ["Sc", 0.1679, 0.6621, 0.6825], ["O", 0.505, 0.6065, 0.9154], ["O", 0.5141, 0.2086, 0.7153], ["O", 0.8558, 0.1701, 0.9635], ["O", 0.0545, 0.0769, 0.8732], ["Al", 0.7263, 0.5225, 0.7919], ["O", 0.1278, 0.9434, 0.9115], ["O", 0.059, 0.6707, 0.9139], ["O", 0.0145, 0.9998, 0.9633], ["Al", 0.531, 0.2334, 0.8695], ["O", 0.1945, 0.8512, 0.8549], ["Al", 0.1159, 0.7617, 0.8222], ["O", 0.0768, 0.4914, 0.7638], ["O", 0.343, 0.3547, 0.7004], ["Al", 0.6957, 0.6761, 0.6849], ["Al", 0.8396, 0.2125, 0.6997], ["O", 0.6902, 0.8494, 0.655], ["Al", 0.0176, 0.3621, 0.9397], ["Al", 0.4267, 0.4766, 0.8837], ["Al", 0.806, 0.229, 0.8942], ["O", 0.3466, 0.161, 0.6538], ["O", 0.7676, 0.6001, 0.9096], ["O", 0.3481, 0.6758, 0.6533], ["O", 0.1503, 0.1207, 0.8176], ["O", 0.2366, 0.5557, 0.7028], ["O", 0.1963, 0.3557, 0.6543], ["O", 0.8471, 0.5609, 0.7617], ["O", 0.0983, 0.8847, 0.7486], ["Al", 0.2243, 0.3046, 0.8255], ["O", 0.3127, 0.1227, 0.7732], ["O", 0.1727, 0.8325, 0.9644], ["O", 0.6782, 0.3604, 0.6535], ["O", 0.6645, 0.6489, 0.7943], ["Sc", 0.7078, 0.3598, 0.7375], ["O", 0.829, 0.2283, 0.8036], ["Al", 0.3321, 0.4954, 0.9406], ["Al", 0.0253, 0.8581, 0.7112], ["Al", 0.7725, 0.0806, 0.8308], ["O", 0.338, 0.8756, 0.7009], ["O", 0.3191, 0.1458, 0.9622], ["O", 0.8542, 0.8425, 0.7005], ["Al", 0.4985, 0.001, 0.9231], ["O", 0.5865, 0.9703, 0.8276], ["Sc", 0.0542, 0.6603, 0.753], ["O", 0.4902, 0.9932, 0.7566], ["O", 0.6578, 0.898, 0.7692], ["O", 0.3305, 0.6579, 0.9633], ["Al", 0.2063, 0.6747, 0.9364], ["Al", 0.8456, 0.9908, 0.6791], ["O", 0.7958, 0.2086, 0.742], ["Al", 0.184, 0.8272, 0.8929], ["Sc", 0.7295, 0.5934, 0.8649], ["Al", 0.1229, 0.0203, 0.781], ["O", 0.0111, 0.516, 0.9632], ["O", 0.6007, 0.3487, 0.7775], ["Al", 0.6966, 0.7014, 0.9326], ["O", 0.6897, 0.0037, 0.7042], ["Al", 0.1605, 0.9822, 0.9496], ["O", 0.1302, 0.3706, 0.8056], ["O", 0.5329, 0.674, 0.6971], ["Al", 0.3581, 0.517, 0.6833], ["Sc", 0.5079, 0.3377, 0.6835], ["O", 0.3815, 0.6452, 0.803], ["Al", 0.0071, 0.97, 0.8383], ["Sc", 0.4808, 0.306, 0.932], ["Sc", 0.8735, 0.3806, 0.8359], ["Sc", 0.9777, 0.2637, 0.7729], ["Al", 0.8357, 0.5091, 0.6767], ["O", 0.6837, 0.0569, 0.9129], ["O", 0.7774, 0.509, 0.8285], ["O", 0.5005, 0.0026, 0.9622], ["Sc", 0.4656, 0.8668, 0.7951], ["O", 0.8166, 0.8818, 0.9153], ["O", 0.5015, 0.5062, 0.6542], ["O", 0.8405, 0.3772, 0.7006], ["O", 0.818, 0.6567, 0.6548], ["Sc", 0.5038, 0.8407, 0.6841], ["O", 0.0237, 0.8571, 0.8064], ["Al", 0.1832, 0.5592, 0.7986], ["O", 0.4693, 0.4743, 0.9635], ["O", 0.01, 0.6827, 0.7058], ["O", 0.9921, 0.5273, 0.6535], ["O", 0.3334, 0.8371, 0.9137], ["O", 0.8484, 0.9691, 0.8235], ["O", 0.1915, 0.0158, 0.6981], ["O", 0.8262, 0.1532, 0.6571], ["O", 0.6924, 0.5147, 0.7013], ["O", 0.0596, 0.5713, 0.8262], ["O", 0.1862, 0.5071, 0.9204], ["O", 0.9863, 0.0609, 0.7675], ["Sc", 0.1606, 0.1917, 0.6843], ["O", 0.9994, 0.0225, 0.654], ["Al", 0.9654, 0.9148, 0.8943], ["O", 0.9774, 0.2066, 0.9145], ["Al", 0.4967, 0.5795, 0.8144], ["O", 0.2508, 0.371, 0.8627], ["O", 0.7178, 0.2988, 0.8696], ["O", 0.53, 0.3871, 0.8851], ["O", 0.4799, 0.9943, 0.6537], ["O", 0.8772, 0.3817, 0.9189], ["Al", 0.8848, 0.5516, 0.9312], ["Al", 0.4412, 0.2481, 0.7997], ["Al", 0.1347, 0.2482, 0.892], ["O", 0.1627, 0.3562, 0.9643], ["O", 0.4593, 0.1862, 0.834], ["O", 0.9083, 0.8031, 0.8623], ["O", 0.6855, 0.841, 0.961], ["O", 0.8802, 0.2077, 0.8593], ["O", 0.972, 0.1548, 0.7017], ["Al", 0.8075, 0.0239, 0.9362], ["O", 0.2211, 0.7607, 0.7897], ["O", 0.3004, 0.3353, 0.9152], ["Sc", 0.3482, 0.0327, 0.7369], ["O", 0.8236, 0.6587, 0.961], ["Al", 0.3159, 0.9874, 0.6721], ["Sc", 0.811, 0.8697, 0.7845], ["Al", 0.659, 0.0235, 0.744], ["O", 0.472, 0.1369, 0.9054], ["O", 0.5433, 0.5958, 0.853], ["O", 0.6481, 0.3436, 0.9606], ["O", 0.3979, 0.3887, 0.8079]]}, "structure_after_r2scan": {"lattice_angstrom": [[9.228, 5.328, 0.0], [-9.228, 5.328, 0.0], [0.0, 0.0, 44.392]], "sites_fractional": [["Si", 0.9983, 0.5034, 0.617], ["Si", 0.1665, 0.8332, 0.6155], ["Si", 0.0009, 0.0042, 0.6173], ["Si", 0.1718, 0.3393, 0.6181], ["Si", 0.3371, 0.6692, 0.6162], ["Si", 0.3356, 0.1669, 0.6164], ["Si", 0.5004, 0.5021, 0.6173], ["Si", 0.6722, 0.837, 0.6172], ["Si", 0.4989, 0.0016, 0.6171], ["Si", 0.6689, 0.3376, 0.6172], ["Si", 0.831, 0.6661, 0.6176], ["Si", 0.8323, 0.1664, 0.6201], ["C", 0.168, 0.6669, 0.6028], ["C", 0.3334, 0.0008, 0.6021], ["C", 0.1691, 0.1697, 0.6038], ["C", 0.3356, 0.5028, 0.6026], ["C", 0.5042, 0.8369, 0.6035], ["C", 0.5007, 0.3351, 0.6033], ["C", 0.667, 0.6685, 0.6034], ["C", 0.835, 0.0037, 0.6032], ["C", 0.6677, 0.1688, 0.6045], ["C", 0.8335, 0.5026, 0.6024], ["C", 0.9986, 0.8345, 0.6039], ["C", 0.0, 0.3345, 0.6053], ["Si", 0.1668, 0.6662, 0.5604], ["Si", 0.3335, 0.0003, 0.5601], ["Si", 0.1671, 0.1672, 0.5609], ["Si", 0.3336, 0.5002, 0.5605], ["Si", 0.5011, 0.8341, 0.5607], ["Si", 0.5, 0.3336, 0.5607], ["Si", 0.6666, 0.6669, 0.5607], ["Si", 0.8334, 0.0009, 0.5608], ["Si", 0.6672, 0.167, 0.5612], ["Si", 0.8332, 0.5004, 0.5604], ["Si", 0.9992, 0.8333, 0.5608], ["Si", 0.9996, 0.333, 0.5615], ["C", 0.1667, 0.5, 0.5465], ["C", 0.3333, 0.8333, 0.5465], ["C", 0.1667, 1.0, 0.5465], ["C", 0.3333, 0.3333, 0.5465], ["C", 0.5, 0.6667, 0.5465], ["C", 0.5, 0.1667, 0.5465], ["C", 0.6667, 0.5, 0.5465], ["C", 0.8333, 0.8333, 0.5465], ["C", 0.6667, 1.0, 0.5465], ["C", 0.8333, 0.3333, 0.5465], ["C", 0.0, 0.6667, 0.5465], ["C", 0.0, 0.1667, 0.5465], ["Si", 0.1667, 0.5, 0.5039], ["Si", 0.3333, 0.8333, 0.5039], ["Si", 0.1667, 1.0, 0.5039], ["Si", 0.3333, 0.3333, 0.5039], ["Si", 0.5, 0.6667, 0.5039], ["Si", 0.5, 0.1667, 0.5039], ["Si", 0.6667, 0.5, 0.5039], ["Si", 0.8333, 0.8333, 0.5039], ["Si", 0.6667, 1.0, 0.5039], ["Si", 0.8333, 0.3333, 0.5039], ["Si", 0.0, 0.6667, 0.5039], ["Si", 0.0, 0.1667, 0.5039], ["C", 0.1667, 0.6667, 0.4897], ["C", 0.3333, 0.0, 0.4897], ["C", 0.1667, 0.1667, 0.4897], ["C", 0.3333, 0.5, 0.4897], ["C", 0.5, 0.8333, 0.4897], ["C", 0.5, 0.3333, 0.4897], ["C", 0.6667, 0.6667, 0.4897], ["C", 0.8333, 0.0, 0.4897], ["C", 0.6667, 0.1667, 0.4897], ["C", 0.8333, 0.5, 0.4897], ["C", 0.0, 0.8333, 0.4897], ["C", 0.0, 0.3333, 0.4897], ["Si", 0.1667, 0.6667, 0.4472], ["Si", 0.3333, 0.0, 0.4472], ["Si", 0.1667, 0.1667, 0.4472], ["Si", 0.3333, 0.5, 0.4472], ["Si", 0.5, 0.8333, 0.4472], ["Si", 0.5, 0.3333, 0.4472], ["Si", 0.6667, 0.6667, 0.4472], ["Si", 0.8333, 0.0, 0.4472], ["Si", 0.6667, 0.1667, 0.4472], ["Si", 0.8333, 0.5, 0.4472], ["Si", 0.0, 0.8333, 0.4472], ["Si", 0.0, 0.3333, 0.4472], ["C", 1.0, 0.5, 0.4331], ["C", 0.1667, 0.8333, 0.4331], ["C", 0.0, 0.0, 0.4331], ["C", 0.1667, 0.3333, 0.4331], ["C", 0.3333, 0.6667, 0.4331], ["C", 0.3333, 0.1667, 0.4331], ["C", 0.5, 0.5, 0.4331], ["C", 0.6667, 0.8333, 0.4331], ["C", 0.5, 1.0, 0.4331], ["C", 0.6667, 0.3333, 0.4331], ["C", 0.8333, 0.6667, 0.4331], ["C", 0.8333, 0.1667, 0.4331], ["Si", 1.0, 0.5, 0.3904], ["Si", 0.1667, 0.8333, 0.3904], ["Si", 0.0, 0.0, 0.3904], ["Si", 0.1667, 0.3333, 0.3904], ["Si", 0.3333, 0.6667, 0.3904], ["Si", 0.3333, 0.1667, 0.3904], ["Si", 0.5, 0.5, 0.3904], ["Si", 0.6667, 0.8333, 0.3904], ["Si", 0.5, 1.0, 0.3904], ["Si", 0.6667, 0.3333, 0.3904], ["Si", 0.8333, 0.6667, 0.3904], ["Si", 0.8333, 0.1667, 0.3904], ["C", 0.1667, 0.6667, 0.3762], ["C", 0.3333, 0.0, 0.3762], ["C", 0.1667, 0.1667, 0.3762], ["C", 0.3333, 0.5, 0.3762], ["C", 0.5, 0.8333, 0.3762], ["C", 0.5, 0.3333, 0.3762], ["C", 0.6667, 0.6667, 0.3762], ["C", 0.8333, 0.0, 0.3762], ["C", 0.6667, 0.1667, 0.3762], ["C", 0.8333, 0.5, 0.3762], ["C", 0.0, 0.8333, 0.3762], ["C", 0.0, 0.3333, 0.3762], ["H", 0.1667, 0.6667, 0.3521], ["H", 0.3333, 0.0, 0.3521], ["H", 0.1667, 0.1667, 0.3521], ["H", 0.3333, 0.5, 0.3521], ["H", 0.5, 0.8333, 0.3521], ["H", 0.5, 0.3333, 0.3521], ["H", 0.6667, 0.6667, 0.3521], ["H", 0.8333, 0.0, 0.3521], ["H", 0.6667, 0.1667, 0.3521], ["H", 0.8333, 0.5, 0.3521], ["H", 0.0, 0.8333, 0.3521], ["H", 0.0, 0.3333, 0.3521], ["Si", 0.9992, 0.4999, 0.0008], ["Si", 0.1665, 0.8285, 0.0017], ["Si", 0.9997, 0.9977, 0.0004], ["Si", 0.1639, 0.3331, 0.0011], ["Si", 0.3336, 0.6637, 0.0006], ["Si", 0.3307, 0.1617, 0.0004], ["Si", 0.4927, 0.4914, 0.0006], ["Si", 0.6664, 0.831, 0.999], ["Si", 0.4991, 0.9979, 0.9986], ["Si", 0.663, 0.332, 0.9976], ["Si", 0.8294, 0.6634, 0.9987], ["Si", 0.8342, 0.1644, 0.0002], ["C", 0.1669, 0.6637, 0.0148], ["C", 0.333, 0.9974, 0.0145], ["C", 0.1657, 0.1659, 0.0141], ["C", 0.3316, 0.4979, 0.0151], ["C", 0.5003, 0.832, 0.0133], ["C", 0.4974, 0.3282, 0.014], ["C", 0.6626, 0.6623, 0.013], ["C", 0.8324, 0.9969, 0.014], ["C", 0.6664, 0.1662, 0.0125], ["C", 0.8309, 0.498, 0.0131], ["C", 0.9976, 0.8294, 0.014], ["C", 0.9974, 0.3324, 0.0147], ["Si", 0.1668, 0.6661, 0.057], ["Si", 0.3337, 0.9999, 0.0567], ["Si", 0.1667, 0.1666, 0.0567], ["Si", 0.3332, 0.4998, 0.0571], ["Si", 0.5003, 0.8332, 0.0562], ["Si", 0.4995, 0.332, 0.0565], ["Si", 0.6659, 0.666, 0.0561], ["Si", 0.833, 0.9992, 0.0565], ["Si", 0.6665, 0.1669, 0.0558], ["Si", 0.8325, 0.4993, 0.0561], ["Si", 0.9991, 0.8323, 0.0566], ["Si", 0.9992, 0.3332, 0.0569], ["C", 0.1667, 0.5, 0.0708], ["C", 0.3333, 0.8333, 0.0708], ["C", 0.1667, 1.0, 0.0708], ["C", 0.3333, 0.3333, 0.0708], ["C", 0.5, 0.6667, 0.0708], ["C", 0.5, 0.1667, 0.0708], ["C", 0.6667, 0.5, 0.0708], ["C", 0.8333, 0.8333, 0.0708], ["C", 0.6667, 1.0, 0.0708], ["C", 0.8333, 0.3333, 0.0708], ["C", 0.0, 0.6667, 0.0708], ["C", 0.0, 0.1667, 0.0708], ["Si", 0.1667, 0.5, 0.1134], ["Si", 0.3333, 0.8333, 0.1134], ["Si", 0.1667, 1.0, 0.1134], ["Si", 0.3333, 0.3333, 0.1134], ["Si", 0.5, 0.6667, 0.1134], ["Si", 0.5, 0.1667, 0.1134], ["Si", 0.6667, 0.5, 0.1134], ["Si", 0.8333, 0.8333, 0.1134], ["Si", 0.6667, 1.0, 0.1134], ["Si", 0.8333, 0.3333, 0.1134], ["Si", 0.0, 0.6667, 0.1134], ["Si", 0.0, 0.1667, 0.1134], ["C", 0.1667, 0.6667, 0.1276], ["C", 0.3333, 0.0, 0.1276], ["C", 0.1667, 0.1667, 0.1276], ["C", 0.3333, 0.5, 0.1276], ["C", 0.5, 0.8333, 0.1276], ["C", 0.5, 0.3333, 0.1276], ["C", 0.6667, 0.6667, 0.1276], ["C", 0.8333, 0.0, 0.1276], ["C", 0.6667, 0.1667, 0.1276], ["C", 0.8333, 0.5, 0.1276], ["C", 0.0, 0.8333, 0.1276], ["C", 0.0, 0.3333, 0.1276], ["Si", 0.1667, 0.6667, 0.1702], ["Si", 0.3333, 0.0, 0.1702], ["Si", 0.1667, 0.1667, 0.1702], ["Si", 0.3333, 0.5, 0.1702], ["Si", 0.5, 0.8333, 0.1702], ["Si", 0.5, 0.3333, 0.1702], ["Si", 0.6667, 0.6667, 0.1702], ["Si", 0.8333, 0.0, 0.1702], ["Si", 0.6667, 0.1667, 0.1702], ["Si", 0.8333, 0.5, 0.1702], ["Si", 0.0, 0.8333, 0.1702], ["Si", 0.0, 0.3333, 0.1702], ["C", 1.0, 0.5, 0.1842], ["C", 0.1667, 0.8333, 0.1842], ["C", 0.0, 0.0, 0.1842], ["C", 0.1667, 0.3333, 0.1842], ["C", 0.3333, 0.6667, 0.1842], ["C", 0.3333, 0.1667, 0.1842], ["C", 0.5, 0.5, 0.1842], ["C", 0.6667, 0.8333, 0.1842], ["C", 0.5, 1.0, 0.1842], ["C", 0.6667, 0.3333, 0.1842], ["C", 0.8333, 0.6667, 0.1842], ["C", 0.8333, 0.1667, 0.1842], ["Si", 1.0, 0.5, 0.2269], ["Si", 0.1667, 0.8333, 0.2269], ["Si", 0.0, 0.0, 0.2269], ["Si", 0.1667, 0.3333, 0.2269], ["Si", 0.3333, 0.6667, 0.2269], ["Si", 0.3333, 0.1667, 0.2269], ["Si", 0.5, 0.5, 0.2269], ["Si", 0.6667, 0.8333, 0.2269], ["Si", 0.5, 1.0, 0.2269], ["Si", 0.6667, 0.3333, 0.2269], ["Si", 0.8333, 0.6667, 0.2269], ["Si", 0.8333, 0.1667, 0.2269], ["C", 0.1667, 0.6667, 0.2411], ["C", 0.3333, 0.0, 0.2411], ["C", 0.1667, 0.1667, 0.2411], ["C", 0.3333, 0.5, 0.2411], ["C", 0.5, 0.8333, 0.2411], ["C", 0.5, 0.3333, 0.2411], ["C", 0.6667, 0.6667, 0.2411], ["C", 0.8333, 0.0, 0.2411], ["C", 0.6667, 0.1667, 0.2411], ["C", 0.8333, 0.5, 0.2411], ["C", 0.0, 0.8333, 0.2411], ["C", 0.0, 0.3333, 0.2411], ["H", 0.1667, 0.6667, 0.2652], ["H", 0.3333, 0.0, 0.2652], ["H", 0.1667, 0.1667, 0.2652], ["H", 0.3333, 0.5, 0.2652], ["H", 0.5, 0.8333, 0.2652], ["H", 0.5, 0.3333, 0.2652], ["H", 0.6667, 0.6667, 0.2652], ["H", 0.8333, 0.0, 0.2652], ["H", 0.6667, 0.1667, 0.2652], ["H", 0.8333, 0.5, 0.2652], ["H", 0.0, 0.8333, 0.2652], ["H", 0.0, 0.3333, 0.2652], ["O", 0.176, 0.8345, 0.6521], ["Sc", 0.1655, 0.6567, 0.6817], ["O", 0.5019, 0.5929, 0.9155], ["O", 0.5085, 0.1999, 0.7153], ["O", 0.8572, 0.1645, 0.9635], ["O", 0.0475, 0.0612, 0.8732], ["Al", 0.721, 0.5072, 0.792], ["O", 0.1259, 0.9336, 0.9115], ["O", 0.0548, 0.6601, 0.9144], ["O", 0.0141, 0.9963, 0.9634], ["Al", 0.5268, 0.2201, 0.8702], ["O", 0.1863, 0.8311, 0.8551], ["Al", 0.1081, 0.7416, 0.8223], ["O", 0.0682, 0.4729, 0.7641], ["O", 0.34, 0.3489, 0.7005], ["Al", 0.6906, 0.6692, 0.6843], ["Al", 0.8354, 0.2042, 0.6992], ["O", 0.6882, 0.8433, 0.655], ["Al", 0.014, 0.3493, 0.9398], ["Al", 0.4207, 0.4631, 0.8835], ["Al", 0.8023, 0.2144, 0.8943], ["O", 0.3418, 0.1559, 0.6542], ["O", 0.761, 0.5825, 0.9104], ["O", 0.3453, 0.671, 0.6534], ["O", 0.1421, 0.1009, 0.818], ["O", 0.2333, 0.5514, 0.703], ["O", 0.1955, 0.3526, 0.6546], ["O", 0.8425, 0.5457, 0.7619], ["O", 0.0933, 0.8691, 0.7487], ["Al", 0.2167, 0.285, 0.8254], ["O", 0.3075, 0.104, 0.7742], ["O", 0.1698, 0.8287, 0.9646], ["O", 0.6763, 0.3565, 0.6538], ["O", 0.6568, 0.6312, 0.7941], ["Sc", 0.7027, 0.3472, 0.7375], ["O", 0.821, 0.2065, 0.8031], ["Al", 0.3285, 0.4853, 0.9406], ["Al", 0.0209, 0.848, 0.7113], ["Al", 0.7633, 0.0593, 0.8303], ["O", 0.3345, 0.868, 0.7007], ["O", 0.3179, 0.1419, 0.9625], ["O", 0.8507, 0.8351, 0.7006], ["Al", 0.495, 0.9902, 0.9236], ["O", 0.5771, 0.9495, 0.8271], ["Sc", 0.0496, 0.6433, 0.7525], ["O", 0.4841, 0.9781, 0.7563], ["O", 0.6535, 0.885, 0.7688], ["O", 0.3267, 0.6502, 0.9635], ["Al", 0.2015, 0.663, 0.9365], ["Al", 0.8433, 0.9838, 0.679], ["O", 0.789, 0.1968, 0.742], ["Al", 0.1805, 0.8156, 0.8932], ["Sc", 0.7225, 0.5756, 0.8653], ["Al", 0.1171, 0.0015, 0.7815], ["O", 0.0074, 0.5079, 0.9632], ["O", 0.5966, 0.3318, 0.7781], ["Al", 0.6942, 0.6887, 0.9331], ["O", 0.6868, 0.9954, 0.704], ["Al", 0.1593, 0.978, 0.9494], ["O", 0.122, 0.3509, 0.8056], ["O", 0.5289, 0.6683, 0.6973], ["Al", 0.3537, 0.5106, 0.6833], ["Sc", 0.5057, 0.3326, 0.6834], ["O", 0.3729, 0.6256, 0.8032], ["Al", 0.998, 0.9504, 0.8383], ["Sc", 0.481, 0.3004, 0.9324], ["Sc", 0.864, 0.3604, 0.8353], ["Sc", 0.9719, 0.2459, 0.7724], ["Al", 0.8342, 0.5045, 0.6771], ["O", 0.6797, 0.044, 0.9136], ["O", 0.7708, 0.4926, 0.8287], ["O", 0.4979, 0.9967, 0.9625], ["Sc", 0.4586, 0.8477, 0.7944], ["O", 0.814, 0.8691, 0.9162], ["O", 0.5002, 0.5036, 0.6546], ["O", 0.8365, 0.3691, 0.7009], ["O", 0.8144, 0.6509, 0.6549], ["Sc", 0.501, 0.8348, 0.6836], ["O", 0.016, 0.8373, 0.8068], ["Al", 0.1756, 0.5399, 0.7985], ["O", 0.4661, 0.4681, 0.964], ["O", 0.0032, 0.6717, 0.7052], ["O", 0.9888, 0.5215, 0.6536], ["O", 0.3302, 0.8261, 0.914], ["O", 0.8386, 0.9472, 0.8234], ["O", 0.1875, 0.0075, 0.6987], ["O", 0.8234, 0.1468, 0.6572], ["O", 0.6891, 0.5089, 0.7016], ["O", 0.0524, 0.5513, 0.8263], ["O", 0.1828, 0.4969, 0.9205], ["O", 0.9808, 0.0431, 0.7679], ["Sc", 0.1582, 0.1849, 0.684], ["O", 0.9974, 0.018, 0.6541], ["Al", 0.9607, 0.901, 0.8946], ["O", 0.9748, 0.1949, 0.9143], ["Al", 0.4893, 0.5608, 0.8142], ["O", 0.2449, 0.3538, 0.8626], ["O", 0.714, 0.2874, 0.8704], ["O", 0.5245, 0.3737, 0.8851], ["O", 0.4777, 0.9912, 0.654], ["O", 0.8737, 0.3676, 0.919], ["Al", 0.8802, 0.5359, 0.9312], ["Al", 0.4373, 0.231, 0.8003], ["Al", 0.1306, 0.2325, 0.8919], ["O", 0.1608, 0.3497, 0.9646], ["O", 0.4554, 0.1708, 0.8348], ["O", 0.9015, 0.7869, 0.8632], ["O", 0.683, 0.8373, 0.9616], ["O", 0.8676, 0.1864, 0.859], ["O", 0.9692, 0.1479, 0.7019], ["Al", 0.803, 0.0111, 0.937], ["O", 0.2122, 0.7408, 0.7895], ["O", 0.2957, 0.3234, 0.9154], ["Sc", 0.344, 0.0213, 0.7368], ["O", 0.8175, 0.6546, 0.9615], ["Al", 0.3137, 0.9826, 0.6723], ["Sc", 0.8043, 0.8518, 0.7838], ["Al", 0.654, 0.011, 0.7439], ["O", 0.4687, 0.1267, 0.9063], ["O", 0.5373, 0.5794, 0.8528], ["O", 0.6493, 0.3414, 0.9609], ["O", 0.3911, 0.3695, 0.8082]]}, "definitions": "The barrier for holes is the channel's valence edge less the insulator's, and that for electrons is the insulator's conduction edge less the channel's. By our own rule, the glass's valence edge passes over one filled level for every 20 anions, which in oxides usually puts it 0.2 to 0.7 eV under the highest, and with nitrogen can put it further. Its conduction edge passes over up to as many empty levels that are spread over fewer than ten atoms.", "run_times": ["r²SCAN and HSE06 on the channel's crystal (8 atoms): 8 s on 16 vCPUs (Intel Xeon).", "melt, quench and vibrations of the glass with PET-MAD, 6 runs (115 atoms): 1,125 to 2,298 s each on 4 vCPUs (AMD EPYC, Intel Xeon).", "r²SCAN relaxation of the glass in the DFT code, 6 runs (115 atoms): 76 to 217 s each on 16 vCPUs (AMD EPYC, Intel Xeon).", "levels of the glass in the DFT code, once with HSE06 and twice with dielectric-dependent PBE0, 6 runs (115 atoms): 185 to 466 s each on 16 vCPUs (AMD EPYC, Intel Xeon).", "melt and quench of the insulator on the channel with PET-MAD, 10 runs (290 atoms): 690 to 1,707 s each on 16 vCPUs (AMD EPYC, Intel Xeon).", "r²SCAN relaxation of the stack in the DFT code, 10 runs (386 atoms): 160 to 316 s each on 16 vCPUs (AMD EPYC, Intel Xeon)."]}